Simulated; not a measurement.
{"material": "amorphous Hf₀.₅Si₀.₅O₁.₇₁N₀.₁₉ on 4H-SiC", "family": "amorphous insulators on GaN and silicon carbide", "design": {"channel": "4H-SiC", "host": "Hf", "guest": "Si", "share": 0.5, "nitrogen": 0.1}, "what": "one periodic stack of amorphous Hf₀.₅Si₀.₅O₁.₇₁N₀.₁₉ and 4H-SiC(0001), with two interfaces", "formula": "Hf18C120H24N8O72Si138", "method": "Quenched from the melt with the learned potential PET-MAD, and partly relaxed in r²SCAN with the channel's inner planes held. The barriers use this stack's line-up, HSE06 edges for the channel, and dielectric-dependent PBE0 edges for the vibrating glass. The channel is two mirrored halves, whose backs are capped with hydrogen and face each other across a gap.", "check_against_measurements": {"summary": "Barriers for holes were compared with 18 photoemission values from three groups, mostly of simple oxides on GaN. A change of insulator within one group's values was 0.63 eV off, against 1.03 eV for predicting no change, but among the metal oxides alone it was hardly better than predicting no change. Barriers for electrons failed the same check (1.6 eV off, no better than no change), and oxynitrides, the interface's own dipole and the other properties are unchecked.", "properties": {"barrier for holes": {"bar": "missed, with an error in a change of 0.63 eV, where 0.5 was allowed and predicting no change gives 1.03", "least_change_taken_as_resolved": "0.65 eV"}}, "failed": {"barrier for electrons": "an error in a change of 1.63 eV, against a bar of 0.50 and 1.60 for predicting no change"}}, "known_limit": "Against 12 measured cases on GaN and SiC, ten of this method's conduction edges were within about 0.8 eV, as often high as low. MgO's was about 3 eV too low, and that of an oxide of Al and Ti 1.5 eV too high. So a change in the barrier for electrons between insulators was no better than predicting none.", "caveats": ["By our own rule, a cell is partly crystallised if its cations' strongest Bragg peak is over half a perfect crystal's. Glassy ones have 0.15 to 0.4 of it, and some lie between.", "The hybrid's gaps of these glasses can miss those of real films by about 2 eV either way. Silica's is 9.9 eV against a measured 8.9 (Afanas'ev and Stesmans, 2000), and MgO's barriers on GaN are 2.3 eV for holes and 0.1 for electrons, against a measured 1.2 and 2.8 (Supardan and colleagues, 2019)."], "against_photoemission": "This very pair wasn't compared. In the check's Al₂Hf₂O₇ on 4H-SiC, the insulator's conduction edge over the channel's valence edge is 0.24 eV below one group's measured value, and the barrier for holes is 1.01 eV above one group's measured value. In the check's HfO₂ on 4H-SiC, the insulator's conduction edge over the channel's valence edge is 0.23 eV above one group's measured value, and the barrier for holes is 0.57 eV above one group's measured value. In the check's SiO₂ on 4H-SiC, the insulator's conduction edge over the channel's valence edge is 0.13 eV above one group's measured value, and the barrier for holes is 0.88 eV above one group's measured value. Nitrogen moves the valence edge, and this design may miss by another amount.", "quench_ps": 13.8, "partly_crystallised": false, "strongest_bragg_peak_of_the_cations": 0.191, "barriers_ev": {"electrons": 0.261, "holes": 2.952}, "r2scan_gap_at_one_k_point_ev": 1.938, "largest_force_left_ev_angstrom": 0.054, "structure_from_learned_potential": {"lattice_angstrom": [[9.228, 5.328, 0.0], [-9.228, 5.328, 0.0], [0.0, 0.0, 46.164]], "sites_fractional": [["Si", 0.9908, 0.5056, 0.5934], ["Si", 0.1614, 0.833, 0.5934], ["Si", 0.9987, 0.0026, 0.5935], ["Si", 0.1687, 0.3402, 0.5935], ["Si", 0.3226, 0.6669, 0.5947], ["Si", 0.3348, 0.1711, 0.5947], ["Si", 0.4969, 0.5061, 0.594], ["Si", 0.6623, 0.8356, 0.5939], ["Si", 0.5048, 0.0052, 0.5934], ["Si", 0.6683, 0.3414, 0.5939], ["Si", 0.8242, 0.6631, 0.5928], ["Si", 0.835, 0.1738, 0.5952], ["C", 0.161, 0.6681, 0.5795], ["C", 0.3326, 0.002, 0.5812], ["C", 0.1669, 0.1708, 0.5807], ["C", 0.331, 0.5055, 0.5798], ["C", 0.494, 0.8328, 0.5806], ["C", 0.4987, 0.338, 0.5807], ["C", 0.663, 0.6709, 0.5795], ["C", 0.8311, 0.0042, 0.5811], ["C", 0.6691, 0.1729, 0.5803], ["C", 0.8297, 0.5026, 0.5778], ["C", 0.9959, 0.8341, 0.5805], ["C", 0.9998, 0.3391, 0.5811], ["Si", 0.1657, 0.6666, 0.539], ["Si", 0.3333, 0.0004, 0.5396], ["Si", 0.1671, 0.1677, 0.5395], ["Si", 0.3331, 0.5014, 0.5392], ["Si", 0.4984, 0.8324, 0.5395], ["Si", 0.4999, 0.3343, 0.5396], ["Si", 0.6659, 0.6672, 0.5391], ["Si", 0.8327, 0.0008, 0.5396], ["Si", 0.6676, 0.1681, 0.5394], ["Si", 0.8327, 0.5002, 0.5383], ["Si", 0.9991, 0.8331, 0.5393], ["Si", 0.9997, 0.3343, 0.5396], ["C", 0.1667, 0.5, 0.5256], ["C", 0.3333, 0.8333, 0.5256], ["C", 0.1667, 1.0, 0.5256], ["C", 0.3333, 0.3333, 0.5256], ["C", 0.5, 0.6667, 0.5256], ["C", 0.5, 0.1667, 0.5256], ["C", 0.6667, 0.5, 0.5256], ["C", 0.8333, 0.8333, 0.5256], ["C", 0.6667, 1.0, 0.5256], ["C", 0.8333, 0.3333, 0.5256], ["C", 0.0, 0.6667, 0.5256], ["C", 0.0, 0.1667, 0.5256], ["Si", 0.1667, 0.5, 0.4845], ["Si", 0.3333, 0.8333, 0.4845], ["Si", 0.1667, 1.0, 0.4845], ["Si", 0.3333, 0.3333, 0.4845], ["Si", 0.5, 0.6667, 0.4845], ["Si", 0.5, 0.1667, 0.4845], ["Si", 0.6667, 0.5, 0.4845], ["Si", 0.8333, 0.8333, 0.4845], ["Si", 0.6667, 1.0, 0.4845], ["Si", 0.8333, 0.3333, 0.4845], ["Si", 0.0, 0.6667, 0.4845], ["Si", 0.0, 0.1667, 0.4845], ["C", 0.1667, 0.6667, 0.4709], ["C", 0.3333, 0.0, 0.4709], ["C", 0.1667, 0.1667, 0.4709], ["C", 0.3333, 0.5, 0.4709], ["C", 0.5, 0.8333, 0.4709], ["C", 0.5, 0.3333, 0.4709], ["C", 0.6667, 0.6667, 0.4709], ["C", 0.8333, 0.0, 0.4709], ["C", 0.6667, 0.1667, 0.4709], ["C", 0.8333, 0.5, 0.4709], ["C", 0.0, 0.8333, 0.4709], ["C", 0.0, 0.3333, 0.4709], ["Si", 0.1667, 0.6667, 0.43], ["Si", 0.3333, 0.0, 0.43], ["Si", 0.1667, 0.1667, 0.43], ["Si", 0.3333, 0.5, 0.43], ["Si", 0.5, 0.8333, 0.43], ["Si", 0.5, 0.3333, 0.43], ["Si", 0.6667, 0.6667, 0.43], ["Si", 0.8333, 0.0, 0.43], ["Si", 0.6667, 0.1667, 0.43], ["Si", 0.8333, 0.5, 0.43], ["Si", 0.0, 0.8333, 0.43], ["Si", 0.0, 0.3333, 0.43], ["C", 1.0, 0.5, 0.4165], ["C", 0.1667, 0.8333, 0.4165], ["C", 0.0, 0.0, 0.4165], ["C", 0.1667, 0.3333, 0.4165], ["C", 0.3333, 0.6667, 0.4165], ["C", 0.3333, 0.1667, 0.4165], ["C", 0.5, 0.5, 0.4165], ["C", 0.6667, 0.8333, 0.4165], ["C", 0.5, 1.0, 0.4165], ["C", 0.6667, 0.3333, 0.4165], ["C", 0.8333, 0.6667, 0.4165], ["C", 0.8333, 0.1667, 0.4165], ["Si", 1.0, 0.5, 0.3755], ["Si", 0.1667, 0.8333, 0.3755], ["Si", 0.0, 0.0, 0.3755], ["Si", 0.1667, 0.3333, 0.3755], ["Si", 0.3333, 0.6667, 0.3755], ["Si", 0.3333, 0.1667, 0.3755], ["Si", 0.5, 0.5, 0.3755], ["Si", 0.6667, 0.8333, 0.3755], ["Si", 0.5, 1.0, 0.3755], ["Si", 0.6667, 0.3333, 0.3755], ["Si", 0.8333, 0.6667, 0.3755], ["Si", 0.8333, 0.1667, 0.3755], ["C", 0.1667, 0.6667, 0.3618], ["C", 0.3333, 0.0, 0.3618], ["C", 0.1667, 0.1667, 0.3618], ["C", 0.3333, 0.5, 0.3618], ["C", 0.5, 0.8333, 0.3618], ["C", 0.5, 0.3333, 0.3618], ["C", 0.6667, 0.6667, 0.3618], ["C", 0.8333, 0.0, 0.3618], ["C", 0.6667, 0.1667, 0.3618], ["C", 0.8333, 0.5, 0.3618], ["C", 0.0, 0.8333, 0.3618], ["C", 0.0, 0.3333, 0.3618], ["H", 0.1667, 0.6667, 0.3386], ["H", 0.3333, 0.0, 0.3386], ["H", 0.1667, 0.1667, 0.3386], ["H", 0.3333, 0.5, 0.3386], ["H", 0.5, 0.8333, 0.3386], ["H", 0.5, 0.3333, 0.3386], ["H", 0.6667, 0.6667, 0.3386], ["H", 0.8333, 0.0, 0.3386], ["H", 0.6667, 0.1667, 0.3386], ["H", 0.8333, 0.5, 0.3386], ["H", 0.0, 0.8333, 0.3386], ["H", 0.0, 0.3333, 0.3386], ["Si", 0.0013, 0.496, 0.9979], ["Si", 0.1637, 0.8299, 0.0003], ["Si", 0.0002, 0.9974, 0.9979], ["Si", 0.1724, 0.3356, 0.9999], ["Si", 0.3358, 0.6688, 0.9978], ["Si", 0.3368, 0.1672, 0.9991], ["Si", 0.5005, 0.5, 0.0004], ["Si", 0.667, 0.8355, 0.9993], ["Si", 0.4986, 0.0011, 0.0019], ["Si", 0.6662, 0.3349, 0.002], ["Si", 0.8341, 0.6661, 0.9998], ["Si", 0.8305, 0.1674, 0.0001], ["C", 0.1666, 0.6638, 0.0125], ["C", 0.3304, 0.9994, 0.0135], ["C", 0.1681, 0.1652, 0.0119], ["C", 0.3363, 0.5036, 0.0135], ["C", 0.5002, 0.8337, 0.0138], ["C", 0.4983, 0.333, 0.0147], ["C", 0.6673, 0.6678, 0.0128], ["C", 0.8349, 0.0013, 0.0123], ["C", 0.6658, 0.1676, 0.0147], ["C", 0.8367, 0.5002, 0.0132], ["C", 0.999, 0.8329, 0.014], ["C", 0.0014, 0.3317, 0.0131], ["Si", 0.1664, 0.6656, 0.0538], ["Si", 0.3324, 0.0002, 0.0545], ["Si", 0.1669, 0.166, 0.0538], ["Si", 0.334, 0.5012, 0.0543], ["Si", 0.4997, 0.8327, 0.0544], ["Si", 0.499, 0.333, 0.055], ["Si", 0.6667, 0.667, 0.0542], ["Si", 0.8339, 0.0002, 0.0539], ["Si", 0.6667, 0.1669, 0.0551], ["Si", 0.8348, 0.5005, 0.0543], ["Si", 0.9997, 0.8334, 0.0544], ["Si", 0.0003, 0.3333, 0.0542], ["C", 0.1667, 0.5, 0.0681], ["C", 0.3333, 0.8333, 0.0681], ["C", 0.1667, 1.0, 0.0681], ["C", 0.3333, 0.3333, 0.0681], ["C", 0.5, 0.6667, 0.0681], ["C", 0.5, 0.1667, 0.0681], ["C", 0.6667, 0.5, 0.0681], ["C", 0.8333, 0.8333, 0.0681], ["C", 0.6667, 1.0, 0.0681], ["C", 0.8333, 0.3333, 0.0681], ["C", 0.0, 0.6667, 0.0681], ["C", 0.0, 0.1667, 0.0681], ["Si", 0.1667, 0.5, 0.1091], ["Si", 0.3333, 0.8333, 0.1091], ["Si", 0.1667, 1.0, 0.1091], ["Si", 0.3333, 0.3333, 0.1091], ["Si", 0.5, 0.6667, 0.1091], ["Si", 0.5, 0.1667, 0.1091], ["Si", 0.6667, 0.5, 0.1091], ["Si", 0.8333, 0.8333, 0.1091], ["Si", 0.6667, 1.0, 0.1091], ["Si", 0.8333, 0.3333, 0.1091], ["Si", 0.0, 0.6667, 0.1091], ["Si", 0.0, 0.1667, 0.1091], ["C", 0.1667, 0.6667, 0.1227], ["C", 0.3333, 0.0, 0.1227], ["C", 0.1667, 0.1667, 0.1227], ["C", 0.3333, 0.5, 0.1227], ["C", 0.5, 0.8333, 0.1227], ["C", 0.5, 0.3333, 0.1227], ["C", 0.6667, 0.6667, 0.1227], ["C", 0.8333, 0.0, 0.1227], ["C", 0.6667, 0.1667, 0.1227], ["C", 0.8333, 0.5, 0.1227], ["C", 0.0, 0.8333, 0.1227], ["C", 0.0, 0.3333, 0.1227], ["Si", 0.1667, 0.6667, 0.1636], ["Si", 0.3333, 0.0, 0.1636], ["Si", 0.1667, 0.1667, 0.1636], ["Si", 0.3333, 0.5, 0.1636], ["Si", 0.5, 0.8333, 0.1636], ["Si", 0.5, 0.3333, 0.1636], ["Si", 0.6667, 0.6667, 0.1636], ["Si", 0.8333, 0.0, 0.1636], ["Si", 0.6667, 0.1667, 0.1636], ["Si", 0.8333, 0.5, 0.1636], ["Si", 0.0, 0.8333, 0.1636], ["Si", 0.0, 0.3333, 0.1636], ["C", 1.0, 0.5, 0.1771], ["C", 0.1667, 0.8333, 0.1771], ["C", 0.0, 0.0, 0.1771], ["C", 0.1667, 0.3333, 0.1771], ["C", 0.3333, 0.6667, 0.1771], ["C", 0.3333, 0.1667, 0.1771], ["C", 0.5, 0.5, 0.1771], ["C", 0.6667, 0.8333, 0.1771], ["C", 0.5, 1.0, 0.1771], ["C", 0.6667, 0.3333, 0.1771], ["C", 0.8333, 0.6667, 0.1771], ["C", 0.8333, 0.1667, 0.1771], ["Si", 1.0, 0.5, 0.2182], ["Si", 0.1667, 0.8333, 0.2182], ["Si", 0.0, 0.0, 0.2182], ["Si", 0.1667, 0.3333, 0.2182], ["Si", 0.3333, 0.6667, 0.2182], ["Si", 0.3333, 0.1667, 0.2182], ["Si", 0.5, 0.5, 0.2182], ["Si", 0.6667, 0.8333, 0.2182], ["Si", 0.5, 1.0, 0.2182], ["Si", 0.6667, 0.3333, 0.2182], ["Si", 0.8333, 0.6667, 0.2182], ["Si", 0.8333, 0.1667, 0.2182], ["C", 0.1667, 0.6667, 0.2318], ["C", 0.3333, 0.0, 0.2318], ["C", 0.1667, 0.1667, 0.2318], ["C", 0.3333, 0.5, 0.2318], ["C", 0.5, 0.8333, 0.2318], ["C", 0.5, 0.3333, 0.2318], ["C", 0.6667, 0.6667, 0.2318], ["C", 0.8333, 0.0, 0.2318], ["C", 0.6667, 0.1667, 0.2318], ["C", 0.8333, 0.5, 0.2318], ["C", 0.0, 0.8333, 0.2318], ["C", 0.0, 0.3333, 0.2318], ["H", 0.1667, 0.6667, 0.255], ["H", 0.3333, 0.0, 0.255], ["H", 0.1667, 0.1667, 0.255], ["H", 0.3333, 0.5, 0.255], ["H", 0.5, 0.8333, 0.255], ["H", 0.5, 0.3333, 0.255], ["H", 0.6667, 0.6667, 0.255], ["H", 0.8333, 0.0, 0.255], ["H", 0.6667, 0.1667, 0.255], ["H", 0.8333, 0.5, 0.255], ["H", 0.0, 0.8333, 0.255], ["H", 0.0, 0.3333, 0.255], ["Hf", 0.235, 0.7484, 0.7676], ["Si", 0.8277, 0.7137, 0.6872], ["O", 0.6597, 0.8457, 0.964], ["Si", 0.2395, 0.7749, 0.6522], ["O", 0.0568, 0.7037, 0.7488], ["O", 0.7978, 0.9542, 0.9074], ["O", 0.9202, 0.654, 0.6711], ["O", 0.3766, 0.6203, 0.8501], ["O", 0.9015, 0.7861, 0.7177], ["Si", 0.7004, 0.2899, 0.7027], ["O", 0.8401, 0.8555, 0.6706], ["N", 0.9226, 0.6551, 0.9038], ["O", 0.4011, 0.3236, 0.6903], ["O", 0.4735, 0.5121, 0.7356], ["O", 0.2142, 0.8674, 0.7996], ["O", 0.3206, 0.5303, 0.6788], ["Hf", 0.5071, 0.8596, 0.9426], ["O", 0.777, 0.4032, 0.6768], ["O", 0.7892, 0.4053, 0.8572], ["O", 0.1863, 0.9064, 0.9104], ["Hf", 0.0164, 0.8706, 0.8111], ["O", 0.9808, 0.883, 0.7702], ["O", 0.5061, 0.964, 0.8168], ["O", 0.8714, 0.1537, 0.8706], ["Si", 0.5172, 0.3469, 0.951], ["O", 0.7028, 0.8863, 0.8504], ["O", 0.4912, 0.0019, 0.9668], ["O", 0.5182, 0.7767, 0.8966], ["O", 0.7817, 0.6069, 0.7609], ["N", 0.4984, 0.8032, 0.6868], ["Si", 0.5314, 0.455, 0.7079], ["O", 0.198, 0.686, 0.6834], ["Si", 0.3682, 0.7142, 0.8769], ["O", 0.3432, 0.1732, 0.6299], ["Hf", 0.5534, 0.6763, 0.6584], ["N", 0.0018, 0.4696, 0.9603], ["N", 0.5252, 0.3282, 0.9151], ["O", 0.2066, 0.3217, 0.85], ["O", 0.0006, 0.9803, 0.9625], ["O", 0.3476, 0.9374, 0.6661], ["Hf", 0.3436, 0.1362, 0.6709], ["O", 0.2273, 0.6304, 0.8983], ["O", 0.9639, 0.3181, 0.8233], ["O", 0.7843, 0.3304, 0.9191], ["O", 0.7714, 0.2922, 0.7348], ["Si", 0.9272, 0.7443, 0.749], ["O", 0.3343, 0.8349, 0.8633], ["Hf", 0.1954, 0.4701, 0.8276], ["O", 0.1966, 0.3532, 0.9652], ["Si", 0.829, 0.5109, 0.6473], ["O", 0.8403, 0.6701, 0.9645], ["O", 0.0415, 0.3984, 0.6683], ["O", 0.6532, 0.8328, 0.6292], ["O", 0.9691, 0.5161, 0.6284], ["Si", 0.4254, 0.3329, 0.8064], ["O", 0.3211, 0.1658, 0.8189], ["O", 0.8387, 0.4422, 0.8002], ["Si", 0.6885, 0.8336, 0.8846], ["Si", 0.9935, 0.9999, 0.663], ["Si", 0.9023, 0.4355, 0.8313], ["O", 0.369, 0.1873, 0.9622], ["O", 0.6897, 0.3621, 0.6285], ["Si", 0.9138, 0.2311, 0.6639], ["O", 0.8489, 0.1848, 0.631], ["O", 0.183, 0.3592, 0.6291], ["N", 0.2862, 0.6554, 0.6331], ["N", 0.3391, 0.6745, 0.96], ["O", 0.4634, 0.8381, 0.7664], ["O", 0.3653, 0.1155, 0.8711], ["O", 0.8095, 0.1751, 0.9649], ["O", 0.5354, 0.1522, 0.6921], ["O", 0.6798, 0.6785, 0.8785], ["Hf", 0.1884, 0.1358, 0.8593], ["O", 0.1528, 0.8176, 0.629], ["Hf", 0.3509, 0.9863, 0.8347], ["O", 0.8311, 0.7143, 0.823], ["O", 0.7974, 0.6304, 0.6271], ["Hf", 0.1072, 0.7413, 0.8825], ["Hf", 0.4118, 0.5934, 0.7655], ["O", 0.5209, 0.318, 0.7812], ["Si", 0.1986, 0.483, 0.6518], ["N", 0.0009, 0.2782, 0.9209], ["Hf", 0.9995, 0.8161, 0.9404], ["Hf", 0.1762, 0.4865, 0.939], ["Si", 0.5725, 0.8942, 0.7945], ["Hf", 0.6367, 0.6592, 0.8352], ["O", 0.0678, 0.093, 0.8934], ["O", 0.1298, 0.8993, 0.8503], ["O", 0.3345, 0.4177, 0.7949], ["Si", 0.938, 0.1298, 0.9004], ["O", 0.5031, 0.4806, 0.9647], ["O", 0.7415, 0.0121, 0.7942], ["O", 0.5356, 0.0126, 0.6278], ["O", 0.5298, 0.4473, 0.8309], ["O", 0.5021, 0.0012, 0.912], ["O", 0.7687, 0.1717, 0.6845], ["Hf", 0.3941, 0.0952, 0.9147], ["Si", 0.3331, 0.6732, 0.6978], ["O", 0.0081, 0.0064, 0.6283], ["O", 0.015, 0.0465, 0.8276], ["Hf", 0.8583, 0.0947, 0.8307], ["O", 0.067, 0.568, 0.8416], ["N", 0.6446, 0.6007, 0.6876], ["Si", 0.8862, 0.308, 0.9417], ["O", 0.1521, 0.8245, 0.965], ["O", 0.4861, 0.521, 0.6287], ["O", 0.9848, 0.1374, 0.6742], ["O", 0.6528, 0.3423, 0.9669], ["O", 0.2978, 0.6402, 0.7328], ["Hf", 0.7409, 0.4529, 0.8966], ["O", 0.136, 0.0135, 0.678], ["Hf", 0.5671, 0.0023, 0.6691], ["O", 0.2303, 0.5849, 0.7884], ["O", 0.6236, 0.3849, 0.7217], ["O", 0.5578, 0.7279, 0.7994], ["Hf", 0.7178, 0.4001, 0.7638]]}, "structure_after_r2scan": {"lattice_angstrom": [[9.228, 5.328, 0.0], [-9.228, 5.328, 0.0], [0.0, 0.0, 46.164]], "sites_fractional": [["Si", 0.9919, 0.5024, 0.593], ["Si", 0.1633, 0.8307, 0.5937], ["Si", 0.9998, 0.9996, 0.5933], ["Si", 0.1697, 0.3369, 0.593], ["Si", 0.323, 0.6636, 0.5945], ["Si", 0.335, 0.1683, 0.5945], ["Si", 0.4981, 0.5049, 0.594], ["Si", 0.6643, 0.8363, 0.5942], ["Si", 0.5044, 0.0039, 0.593], ["Si", 0.6686, 0.3388, 0.5939], ["Si", 0.8256, 0.6613, 0.5933], ["Si", 0.8367, 0.1714, 0.5947], ["C", 0.1618, 0.6661, 0.5796], ["C", 0.3328, 0.0001, 0.581], ["C", 0.1671, 0.1679, 0.5807], ["C", 0.332, 0.5031, 0.5797], ["C", 0.4951, 0.8315, 0.5809], ["C", 0.4993, 0.3364, 0.581], ["C", 0.6648, 0.6705, 0.5801], ["C", 0.8329, 0.0026, 0.581], ["C", 0.67, 0.1712, 0.5803], ["C", 0.8301, 0.5009, 0.578], ["C", 0.997, 0.8315, 0.5808], ["C", 0.0012, 0.337, 0.5809], ["Si", 0.1658, 0.6664, 0.539], ["Si", 0.3332, 0.9999, 0.5395], ["Si", 0.1671, 0.167, 0.5394], ["Si", 0.3333, 0.5011, 0.5391], ["Si", 0.4985, 0.832, 0.5395], ["Si", 0.5, 0.334, 0.5396], ["Si", 0.6663, 0.6673, 0.5393], ["Si", 0.833, 0.0004, 0.5395], ["Si", 0.6679, 0.168, 0.5394], ["Si", 0.8327, 0.5, 0.5384], ["Si", 0.9993, 0.8323, 0.5394], ["Si", 0.9999, 0.334, 0.5394], ["C", 0.1667, 0.5, 0.5256], ["C", 0.3333, 0.8333, 0.5256], ["C", 0.1667, 1.0, 0.5256], ["C", 0.3333, 0.3333, 0.5256], ["C", 0.5, 0.6667, 0.5256], ["C", 0.5, 0.1667, 0.5256], ["C", 0.6667, 0.5, 0.5256], ["C", 0.8333, 0.8333, 0.5256], ["C", 0.6667, 1.0, 0.5256], ["C", 0.8333, 0.3333, 0.5256], ["C", 0.0, 0.6667, 0.5256], ["C", 0.0, 0.1667, 0.5256], ["Si", 0.1667, 0.5, 0.4845], ["Si", 0.3333, 0.8333, 0.4845], ["Si", 0.1667, 1.0, 0.4845], ["Si", 0.3333, 0.3333, 0.4845], ["Si", 0.5, 0.6667, 0.4845], ["Si", 0.5, 0.1667, 0.4845], ["Si", 0.6667, 0.5, 0.4845], ["Si", 0.8333, 0.8333, 0.4845], ["Si", 0.6667, 1.0, 0.4845], ["Si", 0.8333, 0.3333, 0.4845], ["Si", 0.0, 0.6667, 0.4845], ["Si", 0.0, 0.1667, 0.4845], ["C", 0.1667, 0.6667, 0.4709], ["C", 0.3333, 0.0, 0.4709], ["C", 0.1667, 0.1667, 0.4709], ["C", 0.3333, 0.5, 0.4709], ["C", 0.5, 0.8333, 0.4709], ["C", 0.5, 0.3333, 0.4709], ["C", 0.6667, 0.6667, 0.4709], ["C", 0.8333, 0.0, 0.4709], ["C", 0.6667, 0.1667, 0.4709], ["C", 0.8333, 0.5, 0.4709], ["C", 0.0, 0.8333, 0.4709], ["C", 0.0, 0.3333, 0.4709], ["Si", 0.1667, 0.6667, 0.43], ["Si", 0.3333, 0.0, 0.43], ["Si", 0.1667, 0.1667, 0.43], ["Si", 0.3333, 0.5, 0.43], ["Si", 0.5, 0.8333, 0.43], ["Si", 0.5, 0.3333, 0.43], ["Si", 0.6667, 0.6667, 0.43], ["Si", 0.8333, 0.0, 0.43], ["Si", 0.6667, 0.1667, 0.43], ["Si", 0.8333, 0.5, 0.43], ["Si", 0.0, 0.8333, 0.43], ["Si", 0.0, 0.3333, 0.43], ["C", 1.0, 0.5, 0.4165], ["C", 0.1667, 0.8333, 0.4165], ["C", 0.0, 0.0, 0.4165], ["C", 0.1667, 0.3333, 0.4165], ["C", 0.3333, 0.6667, 0.4165], ["C", 0.3333, 0.1667, 0.4165], ["C", 0.5, 0.5, 0.4165], ["C", 0.6667, 0.8333, 0.4165], ["C", 0.5, 1.0, 0.4165], ["C", 0.6667, 0.3333, 0.4165], ["C", 0.8333, 0.6667, 0.4165], ["C", 0.8333, 0.1667, 0.4165], ["Si", 1.0, 0.5, 0.3755], ["Si", 0.1667, 0.8333, 0.3755], ["Si", 0.0, 0.0, 0.3755], ["Si", 0.1667, 0.3333, 0.3755], ["Si", 0.3333, 0.6667, 0.3755], ["Si", 0.3333, 0.1667, 0.3755], ["Si", 0.5, 0.5, 0.3755], ["Si", 0.6667, 0.8333, 0.3755], ["Si", 0.5, 1.0, 0.3755], ["Si", 0.6667, 0.3333, 0.3755], ["Si", 0.8333, 0.6667, 0.3755], ["Si", 0.8333, 0.1667, 0.3755], ["C", 0.1667, 0.6667, 0.3618], ["C", 0.3333, 0.0, 0.3618], ["C", 0.1667, 0.1667, 0.3618], ["C", 0.3333, 0.5, 0.3618], ["C", 0.5, 0.8333, 0.3618], ["C", 0.5, 0.3333, 0.3618], ["C", 0.6667, 0.6667, 0.3618], ["C", 0.8333, 0.0, 0.3618], ["C", 0.6667, 0.1667, 0.3618], ["C", 0.8333, 0.5, 0.3618], ["C", 0.0, 0.8333, 0.3618], ["C", 0.0, 0.3333, 0.3618], ["H", 0.1667, 0.6667, 0.3386], ["H", 0.3333, 0.0, 0.3386], ["H", 0.1667, 0.1667, 0.3386], ["H", 0.3333, 0.5, 0.3386], ["H", 0.5, 0.8333, 0.3386], ["H", 0.5, 0.3333, 0.3386], ["H", 0.6667, 0.6667, 0.3386], ["H", 0.8333, 0.0, 0.3386], ["H", 0.6667, 0.1667, 0.3386], ["H", 0.8333, 0.5, 0.3386], ["H", 0.0, 0.8333, 0.3386], ["H", 0.0, 0.3333, 0.3386], ["Si", 0.0018, 0.4927, 0.9978], ["Si", 0.1641, 0.8285, 0.0006], ["Si", 0.0012, 0.996, 0.9983], ["Si", 0.1728, 0.3322, 0.0005], ["Si", 0.3354, 0.6653, 0.9984], ["Si", 0.3377, 0.1658, 0.9994], ["Si", 0.5013, 0.4976, 0.0003], ["Si", 0.668, 0.8333, 0.9997], ["Si", 0.4979, 0.9987, 0.0012], ["Si", 0.667, 0.3332, 0.002], ["Si", 0.8352, 0.6647, 0.9997], ["Si", 0.8306, 0.1649, 0.0004], ["C", 0.1667, 0.662, 0.0124], ["C", 0.3313, 0.9979, 0.0134], ["C", 0.1689, 0.163, 0.0122], ["C", 0.337, 0.501, 0.0137], ["C", 0.5006, 0.8324, 0.0135], ["C", 0.4994, 0.3316, 0.0147], ["C", 0.6679, 0.6657, 0.0127], ["C", 0.8354, 0.9995, 0.0124], ["C", 0.6651, 0.1651, 0.0142], ["C", 0.8373, 0.4985, 0.0129], ["C", 0.9995, 0.8313, 0.0141], ["C", 0.0016, 0.3289, 0.0133], ["Si", 0.1662, 0.6651, 0.0539], ["Si", 0.3326, 0.9999, 0.0545], ["Si", 0.167, 0.1655, 0.054], ["Si", 0.3343, 0.5008, 0.0544], ["Si", 0.4997, 0.8326, 0.0544], ["Si", 0.4991, 0.3327, 0.055], ["Si", 0.6667, 0.6666, 0.0542], ["Si", 0.834, 0.9999, 0.054], ["Si", 0.6662, 0.1662, 0.0549], ["Si", 0.835, 0.5002, 0.0542], ["Si", 0.9996, 0.833, 0.0545], ["Si", 0.0003, 0.3327, 0.0542], ["C", 0.1667, 0.5, 0.0681], ["C", 0.3333, 0.8333, 0.0681], ["C", 0.1667, 1.0, 0.0681], ["C", 0.3333, 0.3333, 0.0681], ["C", 0.5, 0.6667, 0.0681], ["C", 0.5, 0.1667, 0.0681], ["C", 0.6667, 0.5, 0.0681], ["C", 0.8333, 0.8333, 0.0681], ["C", 0.6667, 1.0, 0.0681], ["C", 0.8333, 0.3333, 0.0681], ["C", 0.0, 0.6667, 0.0681], ["C", 0.0, 0.1667, 0.0681], ["Si", 0.1667, 0.5, 0.1091], ["Si", 0.3333, 0.8333, 0.1091], ["Si", 0.1667, 1.0, 0.1091], ["Si", 0.3333, 0.3333, 0.1091], ["Si", 0.5, 0.6667, 0.1091], ["Si", 0.5, 0.1667, 0.1091], ["Si", 0.6667, 0.5, 0.1091], ["Si", 0.8333, 0.8333, 0.1091], ["Si", 0.6667, 1.0, 0.1091], ["Si", 0.8333, 0.3333, 0.1091], ["Si", 0.0, 0.6667, 0.1091], ["Si", 0.0, 0.1667, 0.1091], ["C", 0.1667, 0.6667, 0.1227], ["C", 0.3333, 0.0, 0.1227], ["C", 0.1667, 0.1667, 0.1227], ["C", 0.3333, 0.5, 0.1227], ["C", 0.5, 0.8333, 0.1227], ["C", 0.5, 0.3333, 0.1227], ["C", 0.6667, 0.6667, 0.1227], ["C", 0.8333, 0.0, 0.1227], ["C", 0.6667, 0.1667, 0.1227], ["C", 0.8333, 0.5, 0.1227], ["C", 0.0, 0.8333, 0.1227], ["C", 0.0, 0.3333, 0.1227], ["Si", 0.1667, 0.6667, 0.1636], ["Si", 0.3333, 0.0, 0.1636], ["Si", 0.1667, 0.1667, 0.1636], ["Si", 0.3333, 0.5, 0.1636], ["Si", 0.5, 0.8333, 0.1636], ["Si", 0.5, 0.3333, 0.1636], ["Si", 0.6667, 0.6667, 0.1636], ["Si", 0.8333, 0.0, 0.1636], ["Si", 0.6667, 0.1667, 0.1636], ["Si", 0.8333, 0.5, 0.1636], ["Si", 0.0, 0.8333, 0.1636], ["Si", 0.0, 0.3333, 0.1636], ["C", 1.0, 0.5, 0.1771], ["C", 0.1667, 0.8333, 0.1771], ["C", 0.0, 0.0, 0.1771], ["C", 0.1667, 0.3333, 0.1771], ["C", 0.3333, 0.6667, 0.1771], ["C", 0.3333, 0.1667, 0.1771], ["C", 0.5, 0.5, 0.1771], ["C", 0.6667, 0.8333, 0.1771], ["C", 0.5, 1.0, 0.1771], ["C", 0.6667, 0.3333, 0.1771], ["C", 0.8333, 0.6667, 0.1771], ["C", 0.8333, 0.1667, 0.1771], ["Si", 1.0, 0.5, 0.2182], ["Si", 0.1667, 0.8333, 0.2182], ["Si", 0.0, 0.0, 0.2182], ["Si", 0.1667, 0.3333, 0.2182], ["Si", 0.3333, 0.6667, 0.2182], ["Si", 0.3333, 0.1667, 0.2182], ["Si", 0.5, 0.5, 0.2182], ["Si", 0.6667, 0.8333, 0.2182], ["Si", 0.5, 1.0, 0.2182], ["Si", 0.6667, 0.3333, 0.2182], ["Si", 0.8333, 0.6667, 0.2182], ["Si", 0.8333, 0.1667, 0.2182], ["C", 0.1667, 0.6667, 0.2318], ["C", 0.3333, 0.0, 0.2318], ["C", 0.1667, 0.1667, 0.2318], ["C", 0.3333, 0.5, 0.2318], ["C", 0.5, 0.8333, 0.2318], ["C", 0.5, 0.3333, 0.2318], ["C", 0.6667, 0.6667, 0.2318], ["C", 0.8333, 0.0, 0.2318], ["C", 0.6667, 0.1667, 0.2318], ["C", 0.8333, 0.5, 0.2318], ["C", 0.0, 0.8333, 0.2318], ["C", 0.0, 0.3333, 0.2318], ["H", 0.1667, 0.6667, 0.255], ["H", 0.3333, 0.0, 0.255], ["H", 0.1667, 0.1667, 0.255], ["H", 0.3333, 0.5, 0.255], ["H", 0.5, 0.8333, 0.255], ["H", 0.5, 0.3333, 0.255], ["H", 0.6667, 0.6667, 0.255], ["H", 0.8333, 0.0, 0.255], ["H", 0.6667, 0.1667, 0.255], ["H", 0.8333, 0.5, 0.255], ["H", 0.0, 0.8333, 0.255], ["H", 0.0, 0.3333, 0.255], ["Hf", 0.2523, 0.7349, 0.7675], ["Si", 0.8406, 0.7035, 0.6879], ["O", 0.6611, 0.8412, 0.9642], ["Si", 0.241, 0.7638, 0.6527], ["O", 0.079, 0.6967, 0.748], ["O", 0.8128, 0.9313, 0.908], ["O", 0.9319, 0.6457, 0.6709], ["O", 0.3868, 0.6019, 0.8506], ["O", 0.9178, 0.7791, 0.7181], ["Si", 0.7087, 0.2754, 0.7018], ["O", 0.8457, 0.8427, 0.671], ["N", 0.9339, 0.6486, 0.9039], ["O", 0.4106, 0.3113, 0.6903], ["O", 0.4871, 0.4968, 0.7364], ["O", 0.229, 0.8491, 0.8006], ["O", 0.3295, 0.5202, 0.6784], ["Hf", 0.5084, 0.8487, 0.9427], ["O", 0.7831, 0.3959, 0.6769], ["O", 0.8046, 0.3968, 0.8574], ["O", 0.199, 0.8993, 0.9112], ["Hf", 0.0309, 0.8533, 0.812], ["O", 0.9966, 0.8659, 0.7713], ["O", 0.5203, 0.9456, 0.8178], ["O", 0.8746, 0.1309, 0.8717], ["Si", 0.5196, 0.3441, 0.9507], ["O", 0.7133, 0.8636, 0.8514], ["O", 0.4863, 0.993, 0.9655], ["O", 0.5282, 0.7605, 0.8972], ["O", 0.8038, 0.5904, 0.7604], ["N", 0.5103, 0.7933, 0.6861], ["Si", 0.5426, 0.4409, 0.7078], ["O", 0.2069, 0.6755, 0.6842], ["Si", 0.379, 0.6976, 0.877], ["O", 0.3429, 0.1665, 0.6299], ["Hf", 0.5792, 0.6763, 0.6583], ["N", 0.0075, 0.4632, 0.9601], ["N", 0.5311, 0.321, 0.915], ["O", 0.2189, 0.3049, 0.8501], ["O", 0.0037, 0.9797, 0.9628], ["O", 0.3528, 0.9245, 0.6674], ["Hf", 0.3501, 0.1245, 0.67], ["O", 0.2387, 0.6168, 0.8987], ["O", 0.9752, 0.2989, 0.8245], ["O", 0.7927, 0.3279, 0.9189], ["O", 0.7805, 0.2758, 0.734], ["Si", 0.9463, 0.7323, 0.7488], ["O", 0.347, 0.8191, 0.8635], ["Hf", 0.2076, 0.4525, 0.8273], ["O", 0.2007, 0.3475, 0.9658], ["Si", 0.8317, 0.5025, 0.647], ["O", 0.8452, 0.671, 0.9643], ["O", 0.0501, 0.3904, 0.6681], ["O", 0.66, 0.8404, 0.6301], ["O", 0.9698, 0.5078, 0.6282], ["Si", 0.4364, 0.315, 0.8061], ["O", 0.3337, 0.1496, 0.8195], ["O", 0.85, 0.4204, 0.8002], ["Si", 0.6982, 0.812, 0.8856], ["Si", 0.9985, 0.9911, 0.6627], ["Si", 0.9164, 0.4201, 0.8314], ["O", 0.372, 0.1853, 0.9623], ["O", 0.6896, 0.3585, 0.6288], ["Si", 0.921, 0.2247, 0.6631], ["O", 0.852, 0.1788, 0.6307], ["O", 0.1879, 0.3516, 0.6287], ["N", 0.2852, 0.6467, 0.6331], ["N", 0.3389, 0.6666, 0.9604], ["O", 0.4803, 0.8214, 0.7673], ["O", 0.3796, 0.1018, 0.8721], ["O", 0.8096, 0.1703, 0.9651], ["O", 0.5425, 0.1394, 0.6915], ["O", 0.6857, 0.6539, 0.8796], ["Hf", 0.2025, 0.1208, 0.8604], ["O", 0.1604, 0.8147, 0.6295], ["Hf", 0.3659, 0.9724, 0.8353], ["O", 0.8451, 0.697, 0.824], ["O", 0.7986, 0.6269, 0.628], ["Hf", 0.122, 0.7335, 0.8841], ["Hf", 0.4235, 0.5783, 0.7653], ["O", 0.5333, 0.2998, 0.7813], ["Si", 0.2079, 0.4763, 0.6514], ["N", 0.0033, 0.2649, 0.9213], ["Hf", 0.0034, 0.8171, 0.9405], ["Hf", 0.1825, 0.4792, 0.9395], ["Si", 0.5869, 0.875, 0.7957], ["Hf", 0.6495, 0.64, 0.8357], ["O", 0.0804, 0.0835, 0.8944], ["O", 0.1455, 0.885, 0.8511], ["O", 0.3454, 0.3993, 0.7949], ["Si", 0.9465, 0.1149, 0.9016], ["O", 0.5061, 0.4783, 0.9644], ["O", 0.7563, 0.9913, 0.7954], ["O", 0.532, 0.0142, 0.6276], ["O", 0.5417, 0.4298, 0.8308], ["O", 0.5154, 0.9914, 0.9109], ["O", 0.775, 0.164, 0.6839], ["Hf", 0.4085, 0.0854, 0.9166], ["Si", 0.3445, 0.6629, 0.6971], ["O", 0.0086, 0.9977, 0.6282], ["O", 0.027, 0.0279, 0.8288], ["Hf", 0.8712, 0.0764, 0.8318], ["O", 0.0818, 0.5513, 0.8412], ["N", 0.658, 0.5894, 0.6886], ["Si", 0.8914, 0.3008, 0.9417], ["O", 0.1534, 0.8236, 0.9653], ["O", 0.4914, 0.5231, 0.629], ["O", 0.9859, 0.126, 0.6741], ["O", 0.6548, 0.3399, 0.9668], ["O", 0.3143, 0.6298, 0.7326], ["Hf", 0.7495, 0.4487, 0.8959], ["O", 0.1417, 0.006, 0.6779], ["Hf", 0.5739, 0.991, 0.6674], ["O", 0.241, 0.5676, 0.7881], ["O", 0.6309, 0.3677, 0.7221], ["O", 0.5705, 0.7085, 0.8004], ["Hf", 0.73, 0.3821, 0.7634]]}, "definitions": "The barrier for holes is the channel's valence edge less the insulator's, and that for electrons is the insulator's conduction edge less the channel's. By our own rule, the glass's valence edge passes over one filled level for every 20 anions, which in oxides usually puts it 0.2 to 0.7 eV under the highest, and with nitrogen can put it further. Its conduction edge passes over up to as many empty levels that are spread over fewer than ten atoms.", "run_times": ["r²SCAN and HSE06 on the channel's crystal (8 atoms): 8 s on 16 vCPUs (Intel Xeon).", "melt, quench and vibrations of the glass with PET-MAD, 6 runs (110 atoms): 925 to 1,493 s each on 4 vCPUs (Intel Xeon).", "r²SCAN relaxation of the glass in the DFT code, 6 runs (110 atoms): 160 to 501 s each on 16 vCPUs (AMD EPYC).", "levels of the glass in the DFT code, once with HSE06 and twice with dielectric-dependent PBE0, 6 runs (110 atoms): 530 to 707 s each on 16 vCPUs (AMD EPYC, Intel Xeon).", "melt and quench of the insulator on the channel with PET-MAD, 10 runs (284 atoms): 623 to 2,651 s each on 16 vCPUs (AMD EPYC, Intel Xeon).", "r²SCAN relaxation of the stack in the DFT code, 10 runs (380 atoms): 234 to 429 s each on 16 vCPUs (AMD EPYC, Intel Xeon)."]}